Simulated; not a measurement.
{"formula": "Ba3Cr2SbO9", "space_group": "Ama2", "property": "magnetic ground state among collinear orders", "method": {"name": "r²SCAN+U (U = 1 eV on Cr)", "program": "dft", "known_error": "On oxides and halides with a U in our tests, it told rightly whether a magnet has a net moment or is an antiferromagnet in 158 of 184, missed measured ordered moments by 0.3 μB on average, and gave an order to 10 of 11 that really have none. Its competing phases and elements may have used any of our builds. Put on one zero, their energies agreed within 0.13 meV per atom in nine of ten, but about one magnetic run in fifty ended in another state."}, "notes": ["The moments are spins alone, and a site's is that within a sphere whose radius is about 0.4 of its atom's shortest bond.", "A label such as O1 counts that element's sites, in the structure's order.", "The values with spin–orbit coupling rest on a further run, with no atom moved and the spins started along c. All the others leave it out.", "The crystal's structure is within 0.1 Å of space group P6_3/mmc.", "In our tests on oxides, the gap in r²SCAN with a U missed measured ones by 0.5 eV on average, and was about as often too wide as too narrow.", "With a U, an order of the d orbitals can distort a crystal far more than it really does."], "caution": "Some of these results are doubtful; see the notes after them.", "structure": {"cell": {"a": 14.053, "b": 9.942, "c": 5.72}, "sites": [["Ba", "4b", 0.25, 0.0016, 0], ["Ba", "8c", 0.0959, 0.1669, 0.4965], ["Cr", "8c", 0.1588, 0.3344, 0.999], ["Sb", "4a", 0, 0, 0.9971], ["O", "4b", 0.25, 0.2602, 0.2181], ["O", "4b", 0.25, 0.2628, 0.7838], ["O", "4b", 0.25, 0.4808, 0.9973], ["O", "8c", 0.0804, 0.4174, 0.2478], ["O", "8c", 0.081, 0.1635, 0.9962], ["O", "8c", 0.0811, 0.4182, 0.7425]], "relaxed_in": "r²SCAN+U (U = 1 eV on Cr)", "starting_structure": "a guess, made by putting other elements into another crystal's structure, and relaxing or resizing it with learned potentials"}, "values": {"magnetic_order": "ferromagnetic", "kind_of_order_is_decided_in_this_method": true, "net_moment_μB_per_formula_unit": 5.0, "magnetisation_T": 0.29, "site_moments_μB": {"Cr": 2.11, "O1": -0.04, "O2": -0.13, "O3": -0.03}, "with_spin_orbit": {"sizes_of_spin_moments_μB": {"Cr": 2.11}, "net_spin_moment_μB_per_formula_unit": 5.0}, "without_it_on_the_same_k_points": {"sizes_of_spin_moments_μB": {"Cr": 2.11}, "net_spin_moment_μB_per_formula_unit": 5.0}, "list_of_orders": [{"order": "parallel spins", "energy_meV_per_magnetic_atom": 0}, {"order": "spins opposed in none of the Cr–Cr pairs at 2.56 Å, all at 5.56 Å and none at 5.72 Å", "energy_meV_per_magnetic_atom": 2.1}, {"order": "spins opposed in none of the Cr–Cr pairs at 2.56 Å, 2/3 at 5.56 Å and none at 5.72 Å", "energy_meV_per_magnetic_atom": 3.3}, {"order": "spins opposed in none of the Cr–Cr pairs at 2.56 Å, 1/3 at 5.56 Å and none at 5.72 Å", "energy_meV_per_magnetic_atom": 4.6}, {"order": "spins opposed in all of the Cr–Cr pairs at 2.56 Å, 2/3 at 5.56 Å and none at 5.72 Å", "energy_meV_per_magnetic_atom": 93}]}, "ground_state": {"method": "r²SCAN+U", "program": "dft", "energy_above_hull_meV_per_atom": 7}, "notes_on_the_results": {"notes": ["By their coarse meshes of k-points, the list's energies can be several meV off.", "The crystal's relaxation began in space group P6_3/mmc with 30 atoms in the primitive cell, and didn't keep that symmetry.", "This is the lowest state found from 13 collinear starts. The list's distances and energies, per Cr, are from rougher runs with fewer k-points, on the structure relaxed from parallel spins. With the two compared states relaxed and with the full k-points, the best other state lies 2.1 meV per Cr higher. The list leaves out further states, from +5.2 up.", "The electrons with a U may settle in several states, and this is the lowest that a search found in this cell. The orbitals with a U have less symmetry than the starting structure, and the atoms were free to follow."]}}